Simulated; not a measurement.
{"material": "Fd-3m YNi₂(111) on Fm-3m YH₂(111)", "family": "joints between two conductors", "design": {"substrate": "YH2", "film": "YNi2", "fit": 1}, "method": "One abrupt interface between two stoichiometric slabs in vacuum, at 0 K, with the film strained to the substrate. Indices are on the axes of each space group's standard setting. Each crystal was relaxed beforehand in r²SCAN+rVV10 in VASP. The learned potential PET-MAD ranked its faces and endings, and with D3 chose the arrangement, and but for magnetic metals and some other magnets set the film's thinning and inner displacements and each slab's far face, which DFT holds as they are. r²SCAN+rVV10 in our DFT code (PAW, 480 eV, dipole correction) relaxed up to 6 Å on each side of the interface, and the same atoms of each slab alone, for up to three pairs of endings. The values are those of the pair with the highest work of separation less the cost of its two cuts, which is the potential's less what the bare slabs gain in DFT.", "check_against_measurements": {"summary": "The works were compared with published values for 30 pairs. The 6 pairs of solid elements, whose values rest on estimated surface energies, were 0.27 J/m² off (root mean square), but the 24 of a metal on a carbide, nitride or boride, mostly measured as liquid drops and then raised by 28% (the median by which the solid metals' calculated surface energies exceed their liquids' measured surface tensions), were 1.3 J/m² too high on average, and their differences hardly beat predicting none (1.15 against 1.26 J/m²). The work functions of 41 faces, nearly all of elements, were 0.31 eV off, and 0.11 eV too low on average. Works between other compounds, and the distance, are unchecked. About a fifth of the library was added after this comparison: most of its magnets, ordered alloys and semimetals, every crystal of over 24 atoms, and those with Pr, Nd or a noble gas.", "properties": {"work of separation": {"bar": "missed, with an error in a change of 1.18 J/m², against a bar of 0.45 and 1.44 for predicting no change", "least_change_taken_as_resolved": "1.45 J/m²"}, "contact potential": {"bar": "missed, with an error in a change of 0.41 eV, against a bar of 0.30 and 0.82 for predicting no change", "least_change_taken_as_resolved": "0.45 eV"}}}, "warnings": ["Nothing tests how far the two crystals would react in time, or whether this interface could be grown. Other faces, endings or oxygen contents can give very different values."], "substrate": {"formula": "YH2", "space_group": "Fm-3m", "lattice_lengths_A": [5.192, 5.192, 5.192], "face": "(111)", "cells_in_the_ending": 1, "outer_planes_before_relaxing": "H, Y at 0.7 Å, H at 1.5 Å, H at 3.0 Å", "on_the_relaxed_bare_face": "each element's outermost atom lies at a depth of 0.0 Å for H and 0.9 Å for Y", "bare_work_function_eV": 2.91}, "film": {"formula": "YNi2", "space_group": "Fd-3m", "lattice_lengths_A": [7.101, 7.101, 7.101], "face": "(111)", "cells_in_the_ending": 1, "outer_planes_before_relaxing": "Ni, Y at 0.5 Å, Ni₃ at 2.0 Å", "on_the_relaxed_bare_face": "each element's outermost atom lies at a depth of 0.0 Å for Ni and 0.0 Å for Y", "note": "The lattice lengths are the unstrained crystal's, and the bare levels the strained film's.", "bare_work_function_eV": 3.77}, "fit": "4 cells of YNi₂(111) on 7 of YH₂(111), with [1-10] along [2-31], in 81.7 Å² and 156 atoms; the film is strained by −3.3% and −3.3% in the plane and +2.7% along its normal", "values": {"work_of_separation_J_per_m2": 1.83, "shortest_distance_across_A": 1.6, "contact_potential_eV": 0.86}, "standard_errors": {}, "definitions": {"work_of_separation_J_per_m2": "The energy to part the interface into two relaxed slabs, with the film still strained.", "shortest_distance_across_A": "The shortest distance between an atom of the substrate and one of the film.", "contact_potential_eV": "The film's work function less the substrate's, on the bare faces that join."}, "search": ["the learned potential PET-MAD, with D3's dispersion, relaxed 48 placings of 3 pairs of endings, and has a work of separation of 2.06 J/m² for this one", "YH₂ ends, before relaxing and in one cell of its face, in H, Y at 0.7 Å, H at 1.5 Å, H at 3.0 Å", "YNi₂ ends, before relaxing and in one cell of its face, in Ni, Y at 0.5 Å, Ni₃ at 2.0 Å"], "other_endings": ["in the same DFT with YNi₂ ending in Y, Ni at 0.5 Å, Y at 1.0 Å, Ni₃ at 2.6 Å, which ranks 0.88 J/m² behind: contact potential +0.06 eV and work of separation 1.15 J/m², with a bare work function of 2.97 eV for YNi₂ and Y–H nearest across (its joined cell's furthest atom, of H, moved 1.31 Å; less sure, for a rearranged joined cell)", "in the same DFT with YNi₂ ending in Y, Ni₃ at 1.5 Å, which ranks 0.93 J/m² behind: contact potential −0.23 eV and work of separation 0.90 J/m², with a bare work function of 2.68 eV for YNi₂ and Y–H nearest across (its joined cell's furthest atom, of Y, moved 0.31 Å)"], "bonding": "shortest distance across 1.60 Å (Ni–H, the film's atom first); contacts within 1.17 times their covalent radii and 0.7 Å of both atoms' shortest: Ni–H 4.9 per nm² at 1.60–1.68 Å, Y–H 2.4 per nm² at 2.22–2.31 Å, Y–Y 1.2 per nm² at 3.15 Å", "structure": {"cell_A": [[-1.836, 9.538, 0.0], [-7.342, -6.358, 0.0], [0.0, 0.0, 38.4]], "symbols": "H Y H H Y H H Y H H Y H H Y H H Y H H Y H H Y H H Y H H Y H H Y H H Y H H Y H H Y H H Y H H Y H H Y H H Y H H Y H H Y H H Y H H Y H H Y H H Y H H Y H H Y H H Y H H Y H Y Ni Ni Ni Y Ni Y Ni Ni Ni Y Ni Y Ni Ni Ni Y Ni Y Ni Ni Ni Y Ni Y Ni Ni Ni Y Ni Y Ni Ni Ni Y Ni Y Ni Ni Ni Y Ni Y Ni Ni Ni Y Ni Y Ni Ni Ni Y Ni Y Ni Ni Ni Y Ni Y Ni Ni Ni Y Ni Y Ni Ni Ni Y Ni", "substrate_atoms": 84, "positions_from_the_learned_potential_A": [[-5.51, -1.06, 7.08], [-5.52, -3.18, 8.01], [-3.69, -2.12, 8.69], [-5.52, -3.18, 10.21], [-3.68, -2.12, 10.98], [-5.51, -1.06, 11.72], [-3.68, -2.14, 13.22], [-5.5, -1.06, 13.96], [-5.51, -3.19, 14.71], [-5.53, -1.07, 16.21], [-5.5, -3.19, 16.94], [-3.6, -2.25, 17.69], [-7.35, 2.12, 7.08], [-7.35, -0.0, 8.01], [-5.52, 1.06, 8.69], [-7.35, -0.0, 10.21], [-5.52, 1.06, 10.98], [-7.35, 2.12, 11.72], [-5.51, 1.07, 13.24], [-7.33, 2.14, 13.99], [-7.33, 0.02, 14.73], [-7.34, 2.22, 16.25], [-7.36, 0.09, 16.97], [-5.44, 1.01, 18.01], [-3.68, 2.12, 7.08], [-3.68, -0.0, 8.01], [-1.85, 1.06, 8.69], [-3.68, -0.0, 10.21], [-1.84, 1.06, 10.98], [-3.68, 2.12, 11.72], [-1.86, 1.07, 13.22], [-3.68, 2.12, 14.02], [-3.68, -0.02, 14.73], [-3.71, 2.08, 16.31], [-3.67, -0.14, 16.95], [-1.94, 0.63, 18.21], [-5.51, 5.3, 7.08], [-5.52, 3.17, 8.01], [-3.69, 4.24, 8.69], [-5.52, 3.18, 10.21], [-3.68, 4.24, 10.98], [-5.51, 5.3, 11.72], [-3.67, 4.23, 13.23], [-5.51, 5.28, 13.99], [-5.5, 3.18, 14.84], [-5.47, 5.26, 16.26], [-5.51, 3.19, 17.16], [-3.63, 4.35, 17.91], [-7.35, -4.24, 7.08], [-0.01, -0.0, 8.01], [-7.36, 4.24, 8.69], [-0.01, -0.0, 10.21], [-7.35, 4.24, 10.98], [-7.35, -4.24, 11.72], [-7.35, 4.25, 13.23], [-7.36, -4.23, 13.96], [-0.02, 0.01, 14.68], [-7.38, -4.2, 16.21], [-0.09, 0.03, 16.85], [-7.48, 4.28, 18.11], [-1.84, 5.3, 7.08], [-1.84, 3.17, 8.01], [-7.36, -2.12, 8.69], [-1.84, 3.18, 10.21], [-7.35, -2.12, 10.98], [-1.84, 5.3, 11.72], [-7.34, -2.12, 13.22], [-1.82, 5.3, 13.95], [-1.85, 3.2, 14.75], [-1.79, 5.29, 16.19], [-1.86, 3.2, 16.98], [-7.35, -2.08, 17.56], [-1.84, -1.06, 7.08], [-3.68, 6.35, 8.01], [-1.85, 7.41, 8.69], [-3.68, 6.36, 10.21], [-1.84, 7.42, 10.98], [-1.84, -1.06, 11.72], [-1.82, 7.43, 13.22], [-1.84, -1.06, 13.93], [-3.65, 6.36, 14.7], [-1.85, -1.07, 16.13], [-3.56, 6.4, 16.87], [-1.8, 7.55, 17.68], [-1.88, 6.64, 31.32], [-6.48, -2.9, 29.76], [-1.44, 4.25, 29.76], [-6.94, -0.52, 29.76], [-1.89, 6.63, 28.24], [-7.4, -1.84, 27.66], [-2.81, 3.98, 27.12], [-8.32, -0.79, 25.59], [-3.27, 6.37, 25.59], [-7.86, -3.17, 25.59], [-2.82, 4.0, 24.01], [-1.89, 6.64, 23.5], [-7.41, -1.85, 22.92], [-2.81, 7.71, 21.39], [-7.82, 0.49, 21.39], [-2.36, 5.36, 21.39], [-7.36, -1.93, 19.77], [-1.84, -0.57, 19.36], [-0.96, 1.87, 31.32], [-7.4, 1.86, 29.76], [-2.35, 9.02, 29.76], [-7.86, 4.25, 29.76], [-0.97, 1.86, 28.24], [-8.32, 2.92, 27.66], [-1.89, -0.78, 27.12], [-7.4, -5.55, 25.59], [-2.35, 1.6, 25.59], [-8.78, 1.6, 25.59], [-1.89, -0.78, 24.02], [-0.99, 1.88, 23.53], [-8.32, 2.92, 22.91], [-1.89, 2.98, 21.4], [-6.98, -4.26, 21.45], [-1.43, 0.56, 21.47], [-8.22, 2.58, 19.76], [-2.99, 4.24, 19.37], [-5.55, 3.46, 31.32], [-2.81, 0.28, 29.76], [-5.11, 1.07, 29.76], [-3.27, 2.66, 29.76], [-5.56, 3.45, 28.24], [-3.73, 1.34, 27.66], [-6.48, 0.8, 27.12], [-4.65, 2.39, 25.59], [-6.94, 3.19, 25.59], [-4.19, 0.01, 25.59], [-6.48, 0.8, 24.02], [-5.56, 3.45, 23.54], [-3.73, 1.33, 22.93], [-6.49, 4.47, 21.48], [-4.21, 3.77, 21.45], [-5.98, 2.13, 21.45], [-3.56, 1.53, 19.81], [-5.67, -4.3, 19.44], [-4.63, -1.31, 31.32], [-3.73, 5.04, 29.76], [-6.02, 5.84, 29.76], [-4.19, 7.42, 29.76], [-4.64, -1.31, 28.24], [-4.65, 6.1, 27.66], [-5.56, -3.96, 27.12], [-3.73, -2.38, 25.59], [-6.02, -1.58, 25.59], [-5.11, 4.78, 25.59], [-5.57, -3.97, 24.02], [-4.64, -1.33, 23.52], [-4.64, 6.12, 22.88], [-5.53, -0.29, 21.44], [-3.27, -1.02, 21.44], [-5.14, -2.68, 21.42], [-4.95, 6.35, 19.73], [-6.18, 0.77, 19.41]], "relaxed_positions_A": [[-5.51, -1.06, 7.08], [-5.52, -3.18, 8.01], [-3.69, -2.12, 8.69], [-5.52, -3.18, 10.21], [-3.68, -2.12, 10.98], [-5.51, -1.06, 11.72], [-3.67, -2.14, 13.21], [-5.5, -1.07, 13.94], [-5.52, -3.19, 14.7], [-5.52, -1.09, 16.21], [-5.5, -3.21, 16.94], [-3.59, -2.3, 17.64], [-7.35, 2.12, 7.08], [-7.35, -0.0, 8.01], [-5.52, 1.06, 8.69], [-7.35, -0.0, 10.21], [-5.52, 1.06, 10.98], [-7.35, 2.12, 11.72], [-5.5, 1.07, 13.22], [-7.32, 2.14, 13.97], [-7.32, 0.01, 14.7], [-7.33, 2.21, 16.23], [-7.34, 0.08, 16.93], [-5.42, 1.02, 18.0], [-3.68, 2.12, 7.08], [-3.68, -0.0, 8.01], [-1.85, 1.06, 8.69], [-3.68, -0.0, 10.21], [-1.84, 1.06, 10.98], [-3.68, 2.12, 11.72], [-1.85, 1.07, 13.21], [-3.68, 2.11, 14.02], [-3.68, -0.03, 14.73], [-3.71, 2.07, 16.34], [-3.66, -0.17, 16.94], [-1.96, 0.69, 18.17], [-5.51, 5.3, 7.08], [-5.52, 3.17, 8.01], [-3.69, 4.24, 8.69], [-5.52, 3.18, 10.21], [-3.68, 4.24, 10.98], [-5.51, 5.3, 11.72], [-3.67, 4.23, 13.23], [-5.5, 5.28, 13.98], [-5.5, 3.18, 14.83], [-5.46, 5.26, 16.26], [-5.51, 3.2, 17.12], [-3.63, 4.33, 17.88], [-7.35, -4.24, 7.08], [-0.01, -0.0, 8.01], [-7.36, 4.24, 8.69], [-0.01, -0.0, 10.21], [-7.35, 4.24, 10.98], [-7.35, -4.24, 11.72], [-7.34, 4.25, 13.22], [-7.35, -4.24, 13.95], [-0.01, 0.01, 14.66], [-7.37, -4.2, 16.21], [-0.11, 0.03, 16.84], [-7.48, 4.26, 18.07], [-1.84, 5.3, 7.08], [-1.84, 3.17, 8.01], [-7.36, -2.12, 8.69], [-1.84, 3.18, 10.21], [-7.35, -2.12, 10.98], [-1.84, 5.3, 11.72], [-7.34, -2.12, 13.22], [-1.82, 5.3, 13.94], [-1.84, 3.19, 14.74], [-1.76, 5.27, 16.17], [-1.85, 3.19, 16.98], [-7.34, -2.07, 17.53], [-1.84, -1.06, 7.08], [-3.68, 6.35, 8.01], [-1.85, 7.41, 8.69], [-3.68, 6.36, 10.21], [-1.84, 7.42, 10.98], [-1.84, -1.06, 11.72], [-1.82, 7.43, 13.21], [-1.84, -1.06, 13.93], [-3.65, 6.35, 14.7], [-1.84, -1.09, 16.12], [-3.52, 6.4, 16.88], [-1.73, 7.56, 17.64], [-1.89, 6.64, 31.33], [-6.49, -2.9, 29.77], [-1.45, 4.25, 29.77], [-6.95, -0.52, 29.77], [-1.9, 6.64, 28.25], [-7.41, -1.84, 27.67], [-2.82, 3.99, 27.13], [-8.33, -0.78, 25.6], [-3.28, 6.38, 25.6], [-7.87, -3.16, 25.6], [-2.83, 4.02, 24.03], [-1.9, 6.65, 23.47], [-7.42, -1.85, 22.9], [-2.83, 7.73, 21.37], [-7.82, 0.49, 21.37], [-2.39, 5.38, 21.35], [-7.39, -1.91, 19.75], [-1.84, -0.52, 19.34], [-0.98, 1.87, 31.33], [-7.41, 1.87, 29.77], [-2.37, 9.02, 29.77], [-7.87, 4.25, 29.77], [-0.99, 1.87, 28.25], [-8.33, 2.93, 27.67], [-1.91, -0.78, 27.13], [-7.41, -5.55, 25.6], [-2.37, 1.61, 25.6], [-8.79, 1.61, 25.6], [-1.9, -0.78, 24.05], [-1.0, 1.9, 23.52], [-8.34, 2.91, 22.89], [-1.91, 2.99, 21.39], [-7.0, -4.26, 21.42], [-1.45, 0.58, 21.47], [-8.26, 2.55, 19.73], [-3.0, 4.24, 19.35], [-5.57, 3.46, 31.33], [-2.82, 0.28, 29.77], [-5.12, 1.08, 29.77], [-3.28, 2.66, 29.77], [-5.58, 3.46, 28.25], [-3.74, 1.34, 27.67], [-6.5, 0.81, 27.13], [-4.66, 2.4, 25.6], [-6.95, 3.2, 25.6], [-4.2, 0.02, 25.6], [-6.49, 0.8, 24.04], [-5.58, 3.45, 23.52], [-3.74, 1.35, 22.95], [-6.5, 4.46, 21.45], [-4.23, 3.78, 21.43], [-5.99, 2.12, 21.45], [-3.61, 1.52, 19.82], [-5.69, -4.32, 19.42], [-4.65, -1.31, 31.33], [-3.74, 5.05, 29.77], [-6.04, 5.84, 29.77], [-4.2, 7.43, 29.77], [-4.66, -1.31, 28.25], [-4.66, 6.11, 27.67], [-5.58, -3.96, 27.13], [-3.74, -2.37, 25.6], [-6.04, -1.57, 25.6], [-5.12, 4.78, 25.6], [-5.58, -3.98, 24.04], [-4.66, -1.34, 23.51], [-4.66, 6.11, 22.88], [-5.53, -0.3, 21.43], [-3.28, -1.01, 21.42], [-5.15, -2.68, 21.37], [-4.94, 6.38, 19.73], [-6.19, 0.74, 19.39]], "largest_force_eV_per_A": 0.03}, "run_times": ["structure search with the learned potential PET-MAD and D3 (156 atoms): 379 s on 16 vCPUs (AMD EPYC).", "r²SCAN+rVV10 relaxation of a slab in our DFT code, 7 runs (72 to 156 atoms): 34 to 304 s each on 16 vCPUs (AMD EPYC).", "r²SCAN+rVV10 single point of a slab in our DFT code, 7 runs (72 to 156 atoms): 36 to 389 s each on 16 vCPUs (AMD EPYC, Intel Xeon)."]}